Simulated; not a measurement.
{"formula": "Cd3BeSe4", "space_group": "P-43m", "property": "refractive index and optical absorption", "method": {"name": "r²SCAN+rVV10 by independent particles, moved to HSE06's gap, without excitons, local fields, phonons or spin–orbit coupling", "program": "dft", "known_error": "In our tests on 54 crystals with direct gaps over 1.2 eV, it missed the refractive index measured below the gap by 3% on average, while Abbe numbers were about a quarter too high, and absorption near the edge was often only half the measured."}, "notes": ["The onsets share the error of HSE06's gap. In our tests on 150 semiconductors to which it gave 1 to 4 eV, HSE06 missed the measured gap by 0.3 eV on average, and was up to about 1 eV too narrow in ionic ones.", "The remaining notes are on the crystal's structure and ground state.", "The gap in r²SCAN+rVV10 is typically 20 to 30% too narrow, by our tests."], "caution": "Some of these results are doubtful; see the notes after them.", "structure": {"cell": {"a": 5.855}, "sites": [["Cd", "3c", 0, 0.5, 0.5], ["Be", "1a", 0, 0, 0], ["Se", "4e", 0.2238, 0.2238, 0.2238]], "relaxed_in": "r²SCAN+rVV10", "starting_structure": "a calculated one from the Alexandria database"}, "values": {"refractive_index_at_long_wavelengths": 2.47, "electronic_permittivity": 6.1, "refractive_index_at_589_nm": 2.76, "abbe_number": null, "onset_of_direct_absorption_at_1_per_μm_eV": 2.14, "onset_above_band_gap_eV": 0.02, "onset_of_direct_absorption_at_10_per_μm_eV": 3.3, "direct_absorption_at_589_nm_per_μm": 0, "efficiency_of_an_ideal_solar_cell_0.5_μm_thick_by_direct_absorption_percent": 19.3}, "ground_state": {"method": "r²SCAN+rVV10", "program": "dft", "energy_above_hull_meV_per_atom": 37, "magnetic_order": "none"}, "notes_on_the_results": {"notes": ["Every transition is moved up by 0.49 eV, which makes the least direct gap 2.12 eV, as in HSE06. That is also its band gap.", "The transition across r²SCAN+rVV10's least direct gap, at Γ, is allowed: its Kane energy 2|p|²/m is 10.45 eV, as a mean over polarisations. That is summed over the 3 transitions within about 0.03 eV of the lowest.", "Up to 9 eV, the mean ε₂, smoothed, has peaks of 5.8 at 4.1 eV, 10 at 6.1 eV and 8.4 at 7.7 eV.", "The index rises by 0.1298 from 656 to 486 nm, for an Abbe number of 13.6, which doesn't count, since the crystal absorbs at or near those wavelengths.", "Sunlight (AM1.5G) offers 12.1 mA/cm² above the band gap of 2.12 eV, of which a film 500 nm thick on a mirror, with no reflection at its front, absorbs 11.5. With only the radiative loss of a perfect absorber with that gap, a film's efficiency would be 19.3%.", "Spin–orbit coupling, which is left out, narrows the least direct gap by 0.14 eV, and may move the onsets by as much. The absorption at 589 nm could then be much stronger."]}, "run_times": {"this_property": ["HSE06 single point with band energies (8 atoms, 54 k-points, bands at 1 k-point): 20 s on 16 vCPUs (AMD EPYC).", "r²SCAN+rVV10 single point with independent-particle optics, 2 runs (8 atoms, 5×5×5 k-mesh): 13 s (1 k-point for the optics, 15 empty bands) and 89 s (38 empty bands) on 4 vCPUs (AMD EPYC).", "Together these used 12 vCPU-minutes."]}}